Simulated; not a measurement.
{"series": "Core levels after a step on hydroxylated wurtzite ZnO(0001), with 5.6 bridging OH per nm²: MMe₃ binds at O–H and loses Me as CH₄", "what_changes": "the central atom M", "about": "These values are gathered from the members' own records, and the series may have further members that aren't given here. A pair of members is compared in the methods that have both. The methods disagree on it if two put it in opposite orders, each by more than any stated margin, and it's otherwise too close to tell if one is within that margin. Signs are counted likewise. A percentage is null where the mean size is within the margin. Agreement between methods doesn't show that they're right.", "quantities": [{"quantity": "C 1s binding energy from the clean face's vacuum level, in eV", "methods_and_checks": ["Plane-wave PAW DFT in VASP 6.6.1, as the difference of total energies with and without a core hole, corrected on a surface for the hole's periodic images. Each functional takes the same structure, which r²SCAN+rVV10 in our DFT code relaxed, mostly from a learned potential's proposal. Each element's binding energies are tied to one measured line, so the functionals' agreement on their size shows little, and it's their changes between members that test them. The runs have a frozen core, and on our test molecules r²SCAN's 2p shifts of Al, Si, P and S were on average 6 to 7% larger than all-electron PySCF's, by up to 0.6 eV, and some metals' were off by as large a share or more. A small shift whose initial- and final-state parts nearly cancel can be off by a larger one. A member with unlike atoms of an element gives the sort that its note names. Unless the quantity names an element, that atom can be of another element from one member to the next, as the one that binds comes first. Outside metals each face has its own zero, its vacuum level, so a change of binding energy between faces includes that of their potentials, and spectra wouldn't show it as it stands. Members can differ in their site and coverage, and their own records have the known errors."], "members": [{"member": "Ga", "note": "1s of C in C2H6Ga, bonded to 3 H and Ga; its own record has a doubt; its sort is unchecked against measurements", "r²SCAN": 286.99, "HSE06": 287.03, "PBEsol": 287.06}, {"member": "In", "note": "1s of C in C2H6In, bonded to 3 H and In; its own record has a doubt; its sort is unchecked against measurements", "r²SCAN": 287.1, "HSE06": 287.18, "PBEsol": 287.18}], "agreement": {"margin": 0.1, "all methods": {"on_each_member's_sign": {"agree": 2, "disagree": 0}, "on_each_pair's_order": {"agree": 1, "disagree": 0}}, "HSE06 against r²SCAN": {"on_each_member's_sign": {"agree": 2, "disagree": 0}, "on_each_pair's_order": {"agree": 1, "disagree": 0}, "mean_difference": 0.06, "mean_absolute_difference_as_percent_of_the_mean_size": 0.0, "mean_absolute_difference_in_changes_between_members_as_percent_of_their_mean_size": 36.4}, "PBEsol against r²SCAN": {"on_each_member's_sign": {"agree": 2, "disagree": 0}, "on_each_pair's_order": {"agree": 1, "disagree": 0}, "mean_difference": 0.075, "mean_absolute_difference_as_percent_of_the_mean_size": 0.0, "mean_absolute_difference_in_changes_between_members_as_percent_of_their_mean_size": 9.1}}}, {"quantity": "shift from the substrate's own line, of a surface atom that the species has changed, in eV", "methods_and_checks": ["Plane-wave PAW DFT in VASP 6.6.1, as the difference of total energies with and without a core hole, corrected on a surface for the hole's periodic images. Each functional takes the same structure, which r²SCAN+rVV10 in our DFT code relaxed, mostly from a learned potential's proposal. Each element's binding energies are tied to one measured line, so the functionals' agreement on their size shows little, and it's their changes between members that test them. The runs have a frozen core, and on our test molecules r²SCAN's 2p shifts of Al, Si, P and S were on average 6 to 7% larger than all-electron PySCF's, by up to 0.6 eV, and some metals' were off by as large a share or more. A small shift whose initial- and final-state parts nearly cancel can be off by a larger one. A member with unlike atoms of an element gives the sort that its note names. Unless the quantity names an element, that atom can be of another element from one member to the next, as the one that binds comes first. Outside metals each face has its own zero, its vacuum level, so a change of binding energy between faces includes that of their potentials, and spectra wouldn't show it as it stands. Members can differ in their site and coverage, and their own records have the known errors."], "members": [{"member": "Ga", "note": "1s of surface O bonded to 3 Zn, and to Ga of the species; its own record has a doubt; its sort is unchecked against measurements. Its polar slab has a field that, by a PBEsol test of one ending, lowers the top's lines against the substrate's own by roughly 0.2 eV, which can be most of a shift.", "r²SCAN": -0.72, "HSE06": -0.67, "PBEsol": -0.71}, {"member": "In", "note": "1s of surface O bonded to 3 Zn, and to In of the species; its own record has a doubt; its sort is unchecked against measurements. Its polar slab has a field that, by a PBEsol test of one ending, lowers the top's lines against the substrate's own by roughly 0.2 eV, which can be most of a shift.", "r²SCAN": -0.89, "HSE06": -0.84, "PBEsol": -0.87}], "agreement": {"margin": 0.1, "all methods": {"on_each_member's_sign": {"agree": 2, "disagree": 0}, "on_each_pair's_order": {"agree": 1, "disagree": 0}}, "HSE06 against r²SCAN": {"on_each_member's_sign": {"agree": 2, "disagree": 0}, "on_each_pair's_order": {"agree": 1, "disagree": 0}, "mean_difference": 0.05, "mean_absolute_difference_as_percent_of_the_mean_size": 6.2, "mean_absolute_difference_in_changes_between_members_as_percent_of_their_mean_size": 0.0}, "PBEsol against r²SCAN": {"on_each_member's_sign": {"agree": 2, "disagree": 0}, "on_each_pair's_order": {"agree": 1, "disagree": 0}, "mean_difference": 0.015, "mean_absolute_difference_as_percent_of_the_mean_size": 1.9, "mean_absolute_difference_in_changes_between_members_as_percent_of_their_mean_size": 5.9}}}]}